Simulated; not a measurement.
{"title": "Selective deposition: a molecule's loss from a full layer of SiMe₃(NHSiMe₃) [hexamethyldisilazane] on bare Ru(0001), by heat", "notation": "A star marks what is bound to the surface. Where an atom or a bond is called the face's, it may be the layer's.", "scope": "Only a few sorts of loss were searched, and “the by-product” is whatever leaves the layer. The molecule's going back as it came isn't among them. What a scission leaves on the metal wasn't followed further.", "series": [{"series": "Selective deposition: a molecule's loss from a layer of SiMe₃(NHSiMe₃) [hexamethyldisilazane] on each surface, by heat", "what_changes": "the surface"}, {"series": "Selective deposition: a molecule's loss from a layer of each inhibitor on bare Ru(0001), by heat", "what_changes": "the inhibitor"}], "method": {"slab": "The slab was cut from the bulk crystal, with 4 atomic layers. The lowest 2 are held at the bulk's places. Its pattern was then repeated in a wider cell. It carries a layer of Si₂C₆H₁₈N from SiMe₃(NHSiMe₃), held by C–Ru and N–Ru bonds (SiMe₃(NHSiMe₃) → Si₂C₆H₁₈N* + ½ H₂), with 3 in the cell, or 1.9 per nm². Learned potentials proposed that packing, and it's full by our own criterion. For each sort of loss up to three molecules were tried, from the half that the potential finds better held (or the nearest pairs, for a disulfide), and the easiest is given. A weaker one may go sooner, and the last ones later. For this record DFT relaxed all but the 50 held atoms of the slab's 181 (Ru₁₀₀Si₆C₁₈H₅₄N₃), in a periodic cell of 13.49 by 13.49 Å at 120° (1.57 nm²) that is 30 Å high.", "dft": "Plane-wave PAW DFT, with a cutoff of 510 eV (around which the plane waves fade out), a 2×2 mesh of k-points shifted from Γ by 0.5 and 0.5 of a step, Gaussian smearing of 0.2 eV and a dipole correction. Structures were converged on r²SCAN+rVV10's own forces, to 0.03 eV/Å unless a doubt says otherwise, by our optimiser, in which a learned potential only chooses the next point. Each energy is then a single point with a search for lower electronic states, magnetic ones included. The values in optB88-vdW, rev-vdW-DF2 and RPBE are such single points on r²SCAN+rVV10's structures, and not those methods' own minima or saddles. RPBE has no dispersion term, so can put a state that dispersion binds, as it does a large adsorbed molecule, far too high.", "search_for_reactions": "The sorts of reaction were chosen by rule, from the molecule's groups and the face's sites. Each was searched with the potential PET-MAD (PET-MAD-S 1.6, learned from r²SCAN without spin), with D3(BJ) added, from many conformers at a few sites of each kind, by climbing from half-made bonds and by driving them. DFT followed the likeliest paths of the likeliest sorts, going by their tops and by how firmly their products are held. A product is its own path's, and a lower one may lie at another site. A saddle has a negative curvature in DFT, and was followed down on both sides. No barrier was searched for between the layer and a path's own start. A lower path, or another reaction altogether, may exist.", "warnings": "The optimiser's points go through the program's interface for dynamics, which can warn of a trajectory's energy whenever the search jumps to an unrelated structure. A real change of electronic state at a given structure shows against its single point, and is then listed as a doubt.", "states": "All of these are r²SCAN+rVV10's, unless a key names another method. An atom's number is its place in the cell, and a bonded neighbour is any atom within about 1.3 times the sum of the covalent radii, which at a saddle can be a mere contact. Energies count from the surface before the step, with any arriving gas far away. An imaginary wavenumber is from DFT's curvature along a direction that the optimiser's model gave, so its size is a lower limit. The dipole is the whole cell's, and is positive where its positive end is on top. Lists of vibrations hold the other atoms still, and so can give a smaller imaginary one. Positions are those of the molecule and the atoms that hold it, with the vacuum along +z."}, "known_errors": ["This method's transition states missed our check against measurements: r²SCAN+rVV10 put 18 of 19, mostly of small molecules on silicon and metals, lower against the gas than experiments do, and was off by 0.38 eV on average (76% of their mean size, or 3.7 decades in a rate at 250 °C), and rev-vdW-DF2 by 0.30 eV (59%). A second check judged r²SCAN+rVV10's mean errors by pass marks that we fixed beforehand. Its measurements are mostly of small molecules, and its desorptions mostly of weakly bound ones, near 200 K. The 55 free-energy barriers to desorption from metals were 22% off, mostly too high, which passes, but is no better than guessing one value for all (rev-vdW-DF2 was 30% off, mostly too low, and misses). Without Au and Ag r²SCAN+rVV10's error is 32%, which would miss. The 31 on bare oxides and graphite were 18% off, which passes (rev-vdW-DF2 was 29% off, and misses). The 20 prefactors of desorption were 1.5 decades off, mostly too high, which only just passes, but is no better than guessing one value for all. The 16 free-energy barriers to a first reaction on metals were 26% off, mostly too low, which misses (rev-vdW-DF2 was 26% off, mostly too low, and misses). The 14 free-energy barriers to a layer's decomposition on metals were 51% off, mostly too high, which misses, and is no better than guessing one value for all (rev-vdW-DF2 was 50% off, and misses). The worst was four times too high, in a perfect layer that left its fragments no free site, and 3 more layers gave no value. The 10 chances that a precursor reacts at a collision were 4.2 decades off, too high in 8, which misses, and is no better than guessing one value for all (rev-vdW-DF2 was 4.0 decades off, too high in 8, and misses). About half of those references are our estimates from the dose that saturates a face, whereas the calculation is for its best site. The 12 chances that H₂ or CH₄ reacts at a collision with a metal were 1.6 decades off, too high in 12, which passes (rev-vdW-DF2 was 1.0 decades off, too high in 10, and passes). The 43 full layers' densities were 27% off, which misses. On metals the outcome was right for 42 of 43 molecules that react on heating, and 18 of 27 that leave whole, which misses. Another 5 of its slowest cases hadn't ended. No rate was checked for a precursor of Mo, Ru or Hf, on a native oxide, or for any precursor on a layer.", "Outside the rates, energies are electronic ones, extrapolated to no smearing, with no zero-point, thermal or entropy terms and no spin–orbit coupling. They hold for this slab and coverage, and the slab's size wasn't varied for this case.", "The layer is one small, perfect patch, and its neighbours' rearranging adds noise to every energy. A molecule beside a gap, a step or an earlier loss may go much sooner. One that has made further bonds to the face or to its neighbours, which this layer leaves out, may go much later.", "These are calculated steps on ideal slabs, and no forecast of whether or where a film grows, even where the methods agree. A rule that we built on such steps called 22 of 50 published cases of selective deposition rightly (44%), where always saying “no selectivity” gets 25."], "doubts": ["Only the scission of one of each molecule's Si–C bonds was searched. Its other bonds may part far sooner.", "Some of these results are doubtful; see the notes after them."], "reactions": [{"sort": "Si–C scission", "equation": "C₆H₁₈NSi₂* → CH₂* + C₅H₁₆NSi₂*", "reacting_bonds": {"where_the_path's_search_began": "with the Si brought to a Ru atom bonded to one C and nine Ru, for the second molecule that was tried", "bonds_to_break": ["Si101–C102"], "pairs_that_the_search_drew_together": ["Si101–Ru77"], "bonds_free_to_break_or_stay": ["N117–Ru97"]}, "outcome": "One saddle was found on the path.", "values": [{"quantity": "energy of the highest saddle, from the surface before it", "eV": {"r²SCAN+rVV10": 0.15, "optB88-vdW": 0.2, "rev-vdW-DF2": 0.14, "RPBE": 0.17}, "agreement": "The slab's 3 methods with dispersion agree on the sign, and span 0.06 eV, or 40% of r²SCAN+rVV10's value. RPBE, without dispersion, has the same sign as r²SCAN+rVV10."}, {"quantity": "reaction energy with all the products on the surface, from the surface before it", "eV": {"r²SCAN+rVV10": -0.32, "optB88-vdW": -0.18, "rev-vdW-DF2": -0.28, "RPBE": -0.21}, "agreement": "The slab's 3 methods with dispersion agree on the sign, and span 0.14 eV, or 44% of r²SCAN+rVV10's value. RPBE, without dispersion, has the same sign as r²SCAN+rVV10."}], "states": [{"state": "the path's start", "is": "a minimum", "energy_eV": 0.0, "lengths_Å": {"Si101–C102": 1.89, "Si101–Ru77": 3.04, "N117–Ru97": 2.42}}, {"state": "the saddle", "is": "a saddle", "energy_eV": 0.15, "lengths_Å": {"Si101–C102": 2.05, "Si101–Ru77": 2.62, "N117–Ru97": 2.3}, "imaginary_wavenumber_per_cm": 133, "bonded_neighbours_Å": {"Ru77": "C102 2.10, Si101 2.62, 9 Ru at 2.64 to 2.77", "Ru97": "N117 2.30, 9 Ru at 2.61 to 2.75", "Si101": "N117 1.80, C105 1.89, C109 1.89, C102 2.05, Ru77 2.62", "C102": "H103 1.11, H104 1.16, Si101 2.05, Ru77 2.10, Ru76 2.20, Ru81 2.25", "N117": "H127 1.03, Si114 1.79, Si101 1.80, Ru97 2.30"}, "bader_charges_e": {"Ru77": -0.02, "Ru97": 0.11, "Si101": 2.74, "C102": -0.95, "N117": -1.87}, "work_function_eV": 3.69, "dipole_e_Å": 1.29}, {"state": "the path's end", "is": "a minimum", "energy_eV": -0.32, "lengths_Å": {"Si101–C102": 2.71, "Si101–Ru77": 2.38, "N117–Ru97": 2.24}, "bonded_neighbours_Å": {"Ru77": "C102 2.07, Si101 2.38, 9 Ru at 2.70 to 2.79", "Ru97": "N117 2.24, 9 Ru at 2.60 to 2.76", "Si101": "N117 1.82, C109 1.89, C105 1.89, Ru77 2.38, Ru98 2.83", "C102": "H103 1.09, H104 1.22, Ru81 2.03, Ru77 2.07, Ru76 2.13", "N117": "H127 1.03, Si114 1.78, Si101 1.82, Ru97 2.24"}, "bader_charges_e": {"Ru77": -0.17, "Ru97": 0.14, "Si101": 2.36, "C102": -0.54, "N117": -1.84}, "work_function_eV": 3.76, "dipole_e_Å": 1.23, "other_bonds_since_the_reactants": "Ru98–Si101 formed"}], "vibrations_at_its_top": {"method": "r²SCAN+rVV10, harmonic, with imaginary wavenumbers written as negative", "moving_atoms": "C3H8RuSi", "zero_point_energy_less_the_reactants_eV": -0.04, "wavenumbers_per_cm": [3118, 3112, 3073, 3028, 3012, 2923, 2875, 2359, 1454, 1451, 1422, 1393, 1316, 1261, 1249, 895, 838, 808, 771, 738, 724, 670, 651, 570, 500, 444, 391, 315, 313, 267, 230, 218, 198, 179, 166, 159, 131, 101, -132]}, "positions_Å": {"the saddle": "Ru76 12.18 0.79 12.31; Ru77 9.42 0.78 12.42; Ru81 10.79 3.14 12.35; Ru97 10.79 -1.58 12.38; Si101 9.71 0.07 14.92; C102 10.77 1.47 13.86; H103 10.73 2.39 14.48; H104 11.77 0.98 14.20; C105 7.92 -0.38 15.33; C109 10.24 0.78 16.59; Si114 11.76 -2.23 15.76; N117 10.54 -1.51 14.67; H127 9.78 -2.20 14.62", "the path's end": "Ru76 12.19 0.79 12.31; Ru77 9.43 0.78 12.51; Ru81 10.80 3.21 12.36; Ru97 10.82 -1.61 12.38; Ru98 8.08 -1.55 12.34; Si101 9.35 -0.38 14.59; C102 10.85 1.69 13.71; H103 10.67 2.14 14.69; H104 11.85 1.07 14.04; C105 7.82 -1.41 15.03; C109 9.53 0.60 16.19; Si114 11.84 -2.12 15.81; N117 10.59 -1.71 14.61; H127 10.03 -2.57 14.57"}}], "rates": {"about": "Rates are by transition-state theory, from each named method's energies on r²SCAN+rVV10's structures, with a value for each temperature. The spread is the range of the methods' logarithms. rev-vdW-DF2 and optB88-vdW are close kin, so their agreement shows little. Gases are ideal, with their translation, rigid rotation, symmetry number and spin. Calculated vibrations are r²SCAN+rVV10's harmonic ones, of the whole molecule and of the surface's light atoms that it engages. A small imaginary one counts as real, and any under 50 cm⁻¹ is raised to that. Estimated vibrations come from a rule of ours, which turns a gas's rigid motions into soft vibrations and is fitted to calculated ones, so their prefactors are only typical ones. On 919 calculated states, most of them outside that fit, it misses the free energy's thermal part by 12% on average (about 13-fold in a rate at 280 °C), and by far more with bulky ligands, so it's shifted to match a like calculated state where there is one. “At once” marks a constant over kT/h, about 10¹³ s⁻¹, where this theory fails and no spread is given. A reaction's rate is how fast an unreacted site is converted for good, if that were its only reaction. A product can fall back until its by-product leaves, or until a further step uses it up, which is assumed to take a second. Only the time that a site spends unreacted is counted, so a rate can exceed that step's. Tunnelling, other conformers and a weakly bound molecule's free gliding are left out, so the spread isn't the whole error. These are single steps on an ideal face, and not rates of growth.", "celsius": [150, 250, 350, 450], "reactions": [{"equation": "C₆H₁₈NSi₂* → CH₂* + C₅H₁₆NSi₂*", "note": "By r²SCAN+rVV10 at 150 °C its product mostly falls back, so its rate rests on the assumed further step, and would be higher if that is quicker, as when its parts move apart on the metal or one of them desorbs.", "vibrations": "calculated and estimated", "over_its_transition_state": {"log10_prefactor_per_second_at_250_C": 12.9, "arrhenius_activation_energy_eV_at_250_C": {"r²SCAN+rVV10": 0.14, "rev-vdW-DF2": 0.12, "optB88-vdW": 0.19}, "log10_rate_constant_per_second": {"r²SCAN+rVV10": [11.3, 11.6, 11.8, 12.0], "rev-vdW-DF2": [11.4, 11.7, 11.9, 12.1], "optB88-vdW": [10.6, 11.1, 11.4, 11.6], "spread": [0.8, 0.6, 0.5, 0.5]}}, "log10_reverse_rate_constant_per_second": {"r²SCAN+rVV10": [6.0, 7.4, 8.4, 9.1], "rev-vdW-DF2": [6.7, 7.9, 8.8, 9.5], "optB88-vdW": [7.1, 8.3, 9.1, 9.7], "spread": [1.1, 0.9, 0.7, 0.6]}, "log10_rate_of_first_reaching_its_product_per_site_per_second": {"r²SCAN+rVV10": [11.3, 11.6, 11.8, 11.9], "rev-vdW-DF2": [11.4, 11.7, 11.9, 12.0], "optB88-vdW": [10.6, 11.1, 11.4, 11.6], "spread": [0.8, 0.6, 0.5, 0.4]}, "log10_rate_per_site_per_second": {"r²SCAN+rVV10": [5.3, 4.1, 3.4, 2.8], "rev-vdW-DF2": [4.8, 3.8, 3.1, 2.6], "optB88-vdW": [3.6, 2.8, 2.2, 1.8], "spread": [1.7, 1.3, 1.2, 1.0]}}]}, "notes_on_the_results": {"doubts": ["In C₆H₁₈NSi₂* → CH₂* + C₅H₁₆NSi₂* nothing was followed to the gas. Its products lie where the path ended, which may be far above their lowest places. So the molecule may decompose nearly as fast as it crosses that top."]}, "run_times": ["r²SCAN+rVV10 relaxation, with the learned potential PET-MAD choosing the steps, 2 runs (181 atoms): 303 to 762 s each on 16 vCPUs (AMD EPYC, Intel Xeon).", "r²SCAN+rVV10 single point, with a search for lower electronic states, 5 runs (181 atoms): 1,692 to 2,423 s each on 16 vCPUs (AMD EPYC, Intel Xeon).", "search for the step's paths with the learned potential PET-MAD and D3(BJ) (181 atoms): 1,660 s on 32 vCPUs (Intel Xeon).", "r²SCAN+rVV10 search for saddles and their ends in the DFT code, with the learned potential PET-MAD choosing the steps (181 atoms): 6,766 s on 16 vCPUs (Intel Xeon).", "rev-vdW-DF2 single point, with a search for lower electronic states (181 atoms): 2,497 s on 16 vCPUs (Intel Xeon).", "optB88-vdW single point, with a search for lower electronic states (181 atoms): 1,122 s on 16 vCPUs (Intel Xeon).", "RPBE single point, with a search for lower electronic states (181 atoms): 736 s on 16 vCPUs (AMD EPYC).", "rev-vdW-DF2 single points on 2 structures in the DFT code, with a search for lower electronic states (181 atoms): 2,320 s on 16 vCPUs (AMD EPYC).", "optB88-vdW single points on 2 structures in the DFT code, with a search for lower electronic states (181 atoms): 5,244 s on 16 vCPUs (Intel Xeon).", "RPBE single points on 2 structures in the DFT code, with a search for lower electronic states (181 atoms): 2,578 s on 16 vCPUs (Intel Xeon).", "r²SCAN+rVV10 force constants by finite differences in the DFT code, 2 runs (181 atoms): 7,133 to 15,400 s each on 16 vCPUs (Intel Xeon)."]}